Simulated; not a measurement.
{"formula": "Ca2AgF6", "space_group": "P-1", "property": "Bader charges", "method": {"name": "r²SCAN, with Bader's analysis of the density", "program": "our DFT code", "known_error": "In our tests on over 100 crystals, our DFT code's and VASP's mean charges of an element differed by 0.01 e in the median, and by about 0.3 e at most, in perchlorates, where our DFT code's match a calculation with all the electrons."}, "notes": ["Sites are numbered by element in the order of the structure's list, and are given only where an element's atoms differ by 0.05 e or more.", "A Bader charge is not an oxidation state: in a salt it's usually smaller, and in an alloy it also counts how the atoms share the space.", "Our own script averages the atoms' charges, and gives any maximum of the density on a bond between two like atoms of a non-metal or metalloid to those atoms.", "The remaining notes are on the crystal's structure and ground state.", "r²SCAN can choose the wrong magnetic order, or give one to a crystal that really has none."], "caution": "The crystal's structure or ground state is in some doubt; see the notes after the results.", "structure": {"cell": {"a": 3.901, "b": 5.453, "c": 6.442, "alpha": 108.82, "beta": 106.23, "gamma": 94.37}, "sites": [["Ag", "1a", 0, 0, 0], ["Ca", "2i", 0.3256, 0.3341, 0.6652], ["F", "2i", 0.1615, 0.4628, 0.3456], ["F", "2i", 0.1889, 0.9513, 0.3291], ["F", "2i", 0.4539, 0.2563, 0.0134]], "relaxed_in": "r²SCAN", "starting_structure": "a calculated one from the Alexandria database"}, "values": {"mean_charges_e": {"Ag": 1.28, "Ca": 1.7, "F": -0.78}, "charges_of_unlike_sites_e": {"F1": -0.83, "F2": -0.76, "F3": -0.74}, "mean_basin_volumes_Å3": {"Ag": 15.1, "Ca": 11.4, "F": 14.1}}, "ground_state": {"method": "r²SCAN", "program": "our DFT code", "energy_above_hull_meV_per_atom": 39, "magnetic_order": "ferromagnetic"}, "notes_on_the_results": {"notes": ["The remaining notes are on the crystal's structure and ground state.", "The crystal's relaxation began in space group Immm with 9 atoms in the primitive cell, and didn't keep that symmetry.", "Without a U, the gap in r²SCAN of a compound with moments on an open d shell can be several times too narrow."]}, "run_times": {"this_property": ["Our DFT code, r²SCAN single point with Bader charges (36 atoms, 144 k-points, spin-polarised): 3.2 min on 16 vCPUs (AMD EPYC)."]}}